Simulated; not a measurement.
{"formula": "Ca2Pd3P", "space_group": "R-3m", "property": "electric field gradients and quadrupole couplings", "method": {"name": "r²SCAN", "program": "dft", "known_error": "In our tests on 74 crystals, 83 quadrupole couplings of various elements lay typically 10% from the measured ones, and within 25% four times in five, though small ones can be far off."}, "notes": ["The gradients are for atoms at rest. Vzz is the tensor's principal value of largest size. A coupling is the size of eQVzz/h, for the isotope's tabulated quadrupole moment Q (Stone, IAEA, INDC(NDS)-0833, 2021)."], "caution": "Some of these results are doubtful; see the notes after them.", "structure": {"cell": {"a": 5.522, "c": 12.219}, "sites": [["Ca", "6c", 0, 0, 0.373], ["Pd", "9d", 0.5, 0, 0.5], ["P", "3a", 0, 0, 0]], "relaxed_in": "r²SCAN", "starting_structure": "a calculated one from the Alexandria database"}, "values": {"sites": {"Ca": {"Vzz_1e21_V_per_m2": -0.87, "asymmetry": 0.0, "Vzz_axis": "along c (towards a neighbouring Ca)", "isotope": "43Ca", "quadrupole_coupling_size_MHz": 0.857, "highest_NQR_line_MHz": 0.184}, "Pd": {"Vzz_1e21_V_per_m2": null}, "P": {"Vzz_1e21_V_per_m2": 3.51, "asymmetry": 0.0}}}, "ground_state": {"method": "r²SCAN", "program": "dft", "energy_above_hull_meV_per_atom": 114, "magnetic_order": "none"}, "notes_on_the_results": {"notes": ["In 10²¹ V/m², Vzz comes out as −7.63 (asymmetry 0.34) at Pd. That isn't given as a value, since it's what is left of large parts that cancel, on which our codes have disagreed.", "At P, a coarser mesh of k-points may change the gradient by up to a quarter, or by 0.04 × 10²¹ V/m² where it is small."]}, "run_times": {"this_property": ["r²SCAN single point with electric field gradients (6 atoms, 16×16×16 k-mesh): 8 s on 16 vCPUs (AMD EPYC).", "r²SCAN single point with electric field gradients (6 atoms, 12×12×12 k-mesh): 21 s on 4 vCPUs (Intel Xeon).", "Together these used 3.5 vCPU-minutes."]}}